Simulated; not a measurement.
{"formula": "YbClF", "space_group": "P4/nmm", "property": "effective masses", "method": {"name": "r²SCAN without spin–orbit coupling or phonons, as the bare bands' conductivity masses, averaged over each edge's carriers at 300 K", "program": "The DFT code and BoltzTraP2 26.3.1"}, "notes": ["A carrier's mass is the harmonic mean over directions.", "The distance to the next band is the least at one k-point, among the states within 0.1 eV of the edge.", "Spin–orbit coupling on its heavy atoms can change the masses markedly.", "Spin–orbit coupling splits a degenerate valence top, and can make the holes' density-of-states mass lighter.", "Values are capped at 50 mₑ. A heavier mass is only rough, and the interpolation's noise can make it far too light.", "r²SCAN puts ytterbium's filled 4f states too high, so the holes here may be theirs where a real crystal's aren't.", "The remaining notes are on the crystal's structure and ground state.", "r²SCAN binds trivalent Yb too weakly, by about 0.6 eV for each Yb atom beyond its usual error, and divalent YbCl₂ by 0.4, in our tests against measurement.", "r²SCAN puts ytterbium's filled 4f states too high, so the real gap may be much wider than r²SCAN's.", "With spin–orbit coupling a gap in r²SCAN is usually too narrow, so it needn't be nearer the real one than the gap without."], "caution": "Some of these results are doubtful; see the notes after them.", "structure": {"origin_choice": 2, "cell": {"a": 3.883, "c": 6.83}, "sites": [["Yb", "2c", 0.25, 0.25, 0.2045], ["Cl", "2c", 0.25, 0.25, 0.6445], ["F", "2a", 0.75, 0.25, 0]], "relaxed_in": "r²SCAN", "starting_structure": "a calculated one from the Materials Project"}, "values": {"electron_mass_mₑ": 0.61, "electron_masses_by_direction_mₑ": {"in the ab plane": 0.51, "along c": 0.97}, "electron_density_of_states_mass_mₑ": 0.63, "effective_density_of_conduction_states_at_300_K_per_cm3": 1.3e+19, "conduction_bottom_at": "Γ", "distance_to_the_next_conduction_band_eV": 0.33, "hole_mass_mₑ": "over 50", "hole_masses_by_direction_mₑ": {"in the ab plane": "over 50", "along c": "over 50"}, "hole_density_of_states_mass_mₑ": "over 50", "valence_top_at": "A", "distance_to_the_next_valence_band_eV": 0.0}, "ground_state": {"method": "r²SCAN", "program": "dft", "energy_above_hull_meV_per_atom": 0, "magnetic_order": "none"}, "notes_on_the_results": {"notes": ["Holes, whose edge lies at A: 190 mₑ in the ab plane and 1200 along c, with a harmonic mean of 260. Their density-of-states mass, with all bands and valleys, is 140 mₑ. Two bands meet at the edge.", "The gap of these bands, 0.96 eV, is well under HSE06's, 3.24, so their edges may be other states than the real ones, or have other shapes.", "The interpolation failed our checks on a uniform k-mesh of 486 points, so these masses are from one of 1,440, with any finer points near the band edges."], "on_the_method": {"known_error": "We have no test on bands as narrow as its holes', whose masses depend strongly on the functional, and whose real carriers often hop as small polarons."}}, "run_times": {"this_property": ["r²SCAN single point with band energies, 12 runs (6 atoms, 192 k-points): from 3 s (bands at 1 k-point) to 21 s (bands at 320 k-points) on 4 vCPUs, summing to 2.1 min.", "BoltzTraP2, band interpolation and Boltzmann transport, 2 runs (6 atoms, 16 bands): 10 s (148 irreducible k-points) and 15 s (354 irreducible k-points) on 4 vCPUs (Intel Xeon).", "Together these used 10 vCPU-minutes."]}}